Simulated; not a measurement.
{"material": "amorphous SiO₂/largely crystalline HfO₂ with an oxide layer of 75% Mg and 25% Ta", "family": "dipole layers between amorphous silica and largely crystalline hafnia", "design": {"dopant": "Mg", "codopant": "Ta", "share": 25}, "added_cations_1e14_per_cm2": {"Mg": 5.44, "Ta": 1.81}, "method": "Learned potentials made this structure. NEP89 quenched the two films, and PET-MAD relaxed them, and then, with every mass set to 25 u, melted the middle of the stack at 5000 K, held it at 3200 K for 4.5 ps, cooled it to 1400 K in 9 ps and then to 100 K, and relaxed it. r²SCAN at 500 eV (PAW, Γ point, dipole correction) then relaxed it for up to 12 steps, towards 0.12 eV/Å. Atoms tagged 0 stayed where the potentials put them, and those tagged 2 moved as one body. The undoped stacks' and crystalline oxides' values were calculated beforehand in the DFT code, with the same PAW files. A threshold shift is the vacuum step of a blank, which is the same stack with a layer of HfO₂, less this stack's.", "check_against_measurements": "This method missed its check: for six elements, differences between mean shifts were 0.32 V off, where 0.25 was allowed and predicting no change gives 0.44. That supports a large change's direction, and not its size. The other quantities are unchecked.", "limits": "There is no silicon channel, gate metal or fixed charge, and the layer was put at the interface by hand. The potentials have no explicit long-range electrostatics. PET-MAD's energies favour large dipoles more than r²SCAN's do, so it probably exaggerates differences between layers. The slab's free faces can set its gap. The melt's height is fixed by an assumed volume for each oxide, which the added thickness mostly repeats.", "note": "This is one small glass. Its step scatters from glass to glass by 0.6 to 1.2 V, depending on the layer, so only the mean of many is a prediction. A state's shares are as the DFT code divides it among the atoms, and another division would give other shares.", "zero_of_the_shifts": "The blank only adds HfO₂ to HfO₂, which should shift nothing, yet its vacuum step lies 0.26 ± 0.05 V from that of the stack with no layer, for an unknown cause. So the zero of these shifts is unsure by about that much, and those from the blank were mostly more negative than the measured ones.", "threshold_shift_of_all_cells_V": {"mean": -0.267, "standard_error": 0.081, "cells": 128, "mean_from_the_stack_with_no_layer": -0.003}, "r2SCAN": {"vacuum_step_hafnia_less_silica_eV": -2.192, "slab_gap_eV": 3.632, "highest_filled_state_shares": {"O": 0.94, "Si": 0.04, "Hf": 0.0, "Mg": 0.01, "Ta": 0.0}, "lowest_empty_state_shares": {"O": 0.53, "Si": 0.0, "Hf": 0.45, "Mg": 0.0, "Ta": 0.01}, "threshold_shift_V": 0.517, "largest_force_left_eV_per_angstrom": 0.08, "dopants": {"Mg": {"effective_coordination_number": 3.88, "oxygen_bond_angstrom": 1.984, "share_of_its_oxygens_on_Si": 0.45, "share_of_its_oxygens_on_Hf": 0.59}, "Ta": {"effective_coordination_number": 5.02, "oxygen_bond_angstrom": 1.941, "share_of_its_oxygens_on_Si": 0.3, "share_of_its_oxygens_on_Hf": 0.5}}, "Si_O_Si_bridges": 41, "oxygens_on_one_Si": 15, "O_O_bonds": 0}, "structure_from_the_learned_potentials": {"cell_angstrom": [10.5, 10.5, 29.0], "elements": "O O O Si O O O Si Si Si O O O O Si O O O O O O O O O O Si Si O O O Si Si O Si O O Si O O O Si Si Si O Si O O Si O O O O O O O O Si O Si O O Si Si O Si O Si Si O Si O O O Hf O O Hf O O Hf O O O Hf O O Hf Hf Hf O O Hf Hf O O O Hf Hf O O O O O O O Hf O Hf Hf Hf O O O O O O O Hf O O Hf O O Hf O Hf O O O Hf Hf O Hf O O O O O O O O Hf Hf O O O Mg O O Mg O Mg O O Mg Ta Ta Mg O O Mg O O", "tags": "1001110110101101100000101001101011100010000010100111001000101100001101112212211111121222211122112122221221111212122211112211211111112121122221211111111111111111111", "positions_angstrom": [[6.331, 1.172, 12.092], [8.244, 7.063, 5.351], [1.873, 1.411, 7.17], [3.247, 4.033, 12.107], [3.341, 5.577, 12.576], [2.246, 6.388, 10.391], [1.326, 9.439, 7.439], [6.16, 5.33, 10.524], [10.202, 2.65, 9.842], [7.905, 9.722, 8.646], [6.841, 3.181, 13.961], [9.821, 8.393, 6.629], [9.367, 4.509, 13.197], [2.884, 0.927, 12.01], [4.308, 3.884, 6.559], [0.547, 10.42, 11.511], [5.711, 3.772, 10.179], [9.495, 9.501, 8.976], [7.973, 9.884, 5.435], [5.726, 4.216, 5.836], [7.394, 2.097, 5.703], [3.8, 10.243, 7.664], [2.497, 8.356, 18.013], [7.485, 3.846, 7.752], [7.395, 5.785, 9.56], [7.238, 3.66, 6.139], [0.405, 1.994, 6.919], [1.225, 2.05, 10.198], [6.743, 5.117, 12.034], [1.698, 5.361, 7.906], [7.173, 8.417, 14.009], [2.68, 9.256, 8.287], [3.165, 3.888, 10.52], [1.851, 0.622, 10.808], [9.397, 2.004, 11.124], [7.784, 0.582, 7.765], [1.443, 4.853, 6.375], [3.001, 4.612, 5.865], [4.521, 3.187, 12.665], [8.394, 4.509, 5.361], [8.338, 4.94, 8.61], [3.43, 1.327, 7.56], [1.965, 6.646, 8.845], [0.536, 7.417, 8.902], [7.065, 10.28, 11.629], [4.382, 4.26, 8.163], [9.47, 4.13, 9.605], [0.031, 8.687, 8.032], [7.431, 8.528, 7.608], [2.376, 9.962, 9.757], [6.358, 9.389, 15.073], [6.505, 8.976, 12.487], [0.649, 3.451, 6.282], [0.347, 5.81, 5.572], [7.04, 9.932, 10.027], [4.195, 2.248, 6.472], [9.213, 5.822, 5.887], [9.158, 5.789, 7.514], [5.725, 2.202, 13.229], [9.852, 1.128, 6.039], [3.125, 8.087, 12.348], [4.857, 6.95, 15.473], [8.248, 0.815, 6.212], [3.086, 7.684, 8.226], [8.273, 8.459, 6.192], [10.147, 2.132, 8.315], [2.316, 6.733, 11.965], [4.29, 3.384, 9.494], [3.798, 1.894, 9.032], [9.836, 0.788, 12.149], [8.132, 7.065, 13.421], [5.132, 6.512, 10.596], [9.171, 0.984, 21.373], [5.248, 9.821, 22.074], [0.968, 1.101, 16.932], [3.974, 2.678, 23.272], [5.447, 6.141, 21.762], [5.15, 8.509, 19.302], [9.589, 7.835, 20.757], [1.788, 4.194, 19.308], [7.843, 5.304, 15.546], [0.295, 4.176, 17.874], [3.378, 7.692, 15.401], [2.867, 7.704, 23.018], [5.632, 7.199, 16.878], [1.079, 4.354, 21.579], [5.341, 2.608, 21.731], [7.801, 0.941, 22.91], [0.41, 6.35, 21.561], [4.586, 5.374, 15.304], [10.312, 6.699, 17.707], [4.899, 1.772, 18.201], [2.627, 4.357, 22.881], [3.428, 9.659, 23.467], [8.911, 3.914, 21.027], [7.202, 6.864, 20.704], [0.009, 2.552, 21.838], [9.986, 2.214, 17.812], [6.046, 8.089, 22.563], [6.896, 5.929, 23.259], [3.833, 4.261, 21.236], [6.362, 4.327, 21.355], [5.805, 7.238, 14.124], [8.761, 9.462, 22.872], [1.173, 8.299, 22.109], [3.612, 4.22, 16.551], [3.473, 0.486, 18.551], [1.748, 10.247, 18.155], [7.466, 3.916, 19.555], [8.022, 7.563, 22.433], [2.54, 3.16, 15.36], [9.17, 2.611, 23.391], [0.387, 9.064, 16.982], [1.496, 2.687, 23.444], [1.598, 6.112, 23.323], [1.151, 0.695, 21.903], [9.056, 0.661, 16.51], [6.53, 7.261, 18.695], [0.902, 8.437, 14.693], [3.212, 3.249, 18.379], [10.258, 9.791, 21.31], [3.901, 7.731, 21.36], [8.315, 2.371, 18.828], [0.083, 10.345, 15.289], [6.185, 10.498, 23.649], [1.441, 7.356, 16.451], [5.769, 2.746, 19.656], [0.644, 2.527, 19.722], [5.084, 5.912, 19.488], [3.548, 7.191, 19.268], [2.882, 1.764, 13.895], [0.216, 9.959, 19.411], [7.933, 4.255, 22.757], [9.057, 3.339, 16.401], [6.464, 0.88, 21.345], [1.813, 6.216, 20.044], [6.283, 0.663, 17.393], [6.695, 2.694, 23.24], [9.326, 5.987, 22.769], [3.851, 0.882, 21.396], [4.052, 5.969, 23.28], [7.502, 9.916, 16.582], [2.726, 1.077, 23.042], [4.822, 1.381, 14.292], [7.93, 5.368, 18.226], [2.654, 5.781, 17.567], [2.678, 8.957, 14.017], [7.951, 8.582, 18.03], [5.362, 3.208, 16.828], [10.028, 7.505, 13.735], [1.936, 3.418, 12.835], [5.038, 7.509, 12.199], [8.715, 9.018, 14.726], [0.896, 6.5, 12.692], [7.083, 3.306, 15.933], [9.435, 5.233, 16.789], [7.755, 5.117, 13.587], [9.784, 8.324, 18.621], [2.104, 0.177, 14.751], [8.579, 10.278, 12.141], [0.739, 4.736, 13.673], [0.216, 5.803, 15.392], [10.193, 1.088, 13.698]]}, "structure_after_r2SCAN": {"cell_angstrom": [10.5, 10.5, 29.0], "elements": "O O O Si O O O Si Si Si O O O O Si O O O O O O O O O O Si Si O O O Si Si O Si O O Si O O O Si Si Si O Si O O Si O O O O O O O O Si O Si O O Si Si O Si O Si Si O Si O O O Hf O O Hf O O Hf O O O Hf O O Hf Hf Hf O O Hf Hf O O O Hf Hf O O O O O O O Hf O Hf Hf Hf O O O O O O O Hf O O Hf O O Hf O Hf O O O Hf Hf O Hf O O O O O O O O Hf Hf O O O Mg O O Mg O Mg O O Mg Ta Ta Mg O O Mg O O", "tags": "1001110110101101100000101001101011100010000010100111001000101100001101112212211111121222211122112122221221111212122211112211211111112121122221211111111111111111111", "positions_angstrom": [[6.291, 1.031, 12.112], [8.244, 7.063, 5.351], [1.873, 1.411, 7.17], [3.239, 3.929, 12.123], [3.288, 5.478, 12.592], [2.229, 6.327, 10.379], [1.326, 9.439, 7.439], [6.174, 5.237, 10.506], [10.169, 2.623, 9.847], [7.905, 9.722, 8.646], [6.799, 3.024, 13.975], [9.821, 8.393, 6.629], [9.345, 4.337, 13.168], [2.871, 0.864, 11.987], [4.308, 3.884, 6.559], [0.523, 10.377, 11.503], [5.743, 3.684, 10.136], [9.495, 9.501, 8.976], [7.973, 9.884, 5.435], [5.726, 4.216, 5.836], [7.394, 2.097, 5.703], [3.8, 10.243, 7.664], [2.26, 8.075, 18.113], [7.485, 3.846, 7.752], [7.389, 5.778, 9.563], [7.238, 3.66, 6.139], [0.405, 1.994, 6.919], [1.193, 2.031, 10.224], [6.773, 4.952, 11.994], [1.698, 5.361, 7.906], [7.108, 8.224, 13.962], [2.68, 9.256, 8.287], [3.18, 3.85, 10.532], [1.818, 0.595, 10.799], [9.355, 1.933, 11.108], [7.784, 0.582, 7.765], [1.443, 4.853, 6.375], [3.001, 4.612, 5.865], [4.526, 3.091, 12.651], [8.394, 4.509, 5.361], [8.338, 4.94, 8.61], [3.43, 1.327, 7.56], [1.965, 6.646, 8.845], [0.536, 7.417, 8.902], [7.034, 10.157, 11.619], [4.382, 4.26, 8.163], [9.447, 4.11, 9.619], [0.031, 8.687, 8.032], [7.431, 8.528, 7.608], [2.358, 9.948, 9.753], [6.261, 9.152, 15.034], [6.488, 8.822, 12.444], [0.649, 3.451, 6.282], [0.347, 5.81, 5.572], [7.009, 9.877, 10.009], [4.195, 2.248, 6.472], [9.213, 5.822, 5.887], [9.158, 5.789, 7.514], [5.675, 2.066, 13.229], [9.852, 1.128, 6.039], [3.062, 7.977, 12.35], [4.754, 6.717, 15.398], [8.248, 0.815, 6.212], [3.086, 7.684, 8.226], [8.273, 8.459, 6.192], [10.147, 2.132, 8.315], [2.266, 6.62, 11.957], [4.296, 3.369, 9.486], [3.798, 1.894, 9.032], [9.784, 0.71, 12.132], [8.064, 6.87, 13.415], [5.096, 6.368, 10.61], [8.833, 0.425, 21.307], [4.91, 9.262, 22.008], [0.804, 0.823, 16.916], [3.636, 2.119, 23.206], [5.109, 5.582, 21.695], [4.945, 8.05, 19.394], [9.271, 7.294, 20.69], [1.611, 3.638, 19.39], [7.82, 5.118, 15.541], [0.134, 3.859, 17.976], [3.287, 7.486, 15.375], [2.529, 7.144, 22.952], [5.504, 6.927, 16.828], [0.741, 3.795, 21.513], [5.003, 2.049, 21.665], [7.463, 0.382, 22.844], [0.072, 5.791, 21.495], [4.498, 5.139, 15.215], [10.231, 6.417, 17.689], [4.683, 1.439, 18.053], [2.289, 3.798, 22.815], [3.09, 9.099, 23.401], [8.565, 3.372, 20.951], [6.911, 6.257, 20.653], [-0.329, 1.993, 21.772], [9.772, 1.903, 17.743], [5.709, 7.53, 22.497], [6.558, 5.37, 23.193], [3.496, 3.702, 21.17], [6.024, 3.768, 21.288], [5.71, 7.045, 14.063], [8.423, 8.903, 22.806], [0.835, 7.74, 22.043], [3.57, 4.035, 16.557], [3.261, 0.176, 18.462], [1.498, 9.966, 18.207], [7.112, 3.555, 19.455], [7.684, 7.004, 22.367], [2.506, 2.959, 15.387], [8.832, 2.052, 23.325], [0.247, 8.812, 16.923], [1.158, 2.128, 23.378], [1.26, 5.553, 23.256], [0.813, 0.136, 21.837], [8.893, 0.383, 16.497], [6.326, 6.88, 18.658], [0.812, 8.252, 14.643], [3.037, 2.938, 18.285], [9.921, 9.232, 21.244], [3.563, 7.172, 21.294], [8.018, 2.112, 18.616], [-0.023, 10.144, 15.249], [5.847, 9.939, 23.583], [1.344, 7.118, 16.4], [5.509, 2.204, 19.615], [0.439, 1.958, 19.66], [4.852, 5.431, 19.358], [3.284, 6.742, 19.19], [2.823, 1.61, 13.894], [-0.074, 9.526, 19.394], [7.595, 3.696, 22.691], [9.032, 3.08, 16.284], [6.126, 0.321, 21.279], [1.579, 5.663, 20.017], [6.071, 0.302, 17.312], [6.357, 2.134, 23.174], [8.988, 5.428, 22.703], [3.513, 0.323, 21.33], [3.714, 5.41, 23.214], [7.363, 9.618, 16.576], [2.389, 0.518, 22.976], [4.764, 1.25, 14.292], [7.79, 5.016, 18.187], [2.607, 5.632, 17.436], [2.605, 8.79, 14.032], [7.734, 8.239, 18.03], [5.338, 3.053, 16.909], [9.946, 7.414, 13.591], [1.934, 3.299, 12.853], [4.965, 7.398, 12.174], [8.635, 8.851, 14.644], [0.836, 6.356, 12.656], [7.028, 3.145, 15.952], [9.376, 4.954, 16.793], [7.728, 4.911, 13.569], [9.578, 7.983, 18.514], [2.007, 0.02, 14.702], [8.557, 10.162, 12.095], [0.702, 4.595, 13.663], [0.214, 5.52, 15.422], [10.097, 0.969, 13.7]]}, "run_times": ["melt and quench of 2 cells with the learned potential PET-MAD, 64 runs (163 atoms): 2,509 to 5,820 s each on 4 vCPUs (AMD EPYC, Intel Xeon).", "r²SCAN relaxation, 128 runs (163 atoms): 96 to 949 s each on 16 vCPUs (AMD EPYC, Intel Xeon).", "HSE06 single point, 4 runs (163 atoms): 372 to 1,101 s each on 16 vCPUs (AMD EPYC, Intel Xeon)."]}